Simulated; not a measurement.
{"formula": "CdP2", "space_group": "I4_122", "property": "point defect", "of": {"defect": "Ge on P's site"}, "method": {"name": "HSE06 supercell at one k-point, with the atoms held where r²SCAN left them after a search in PBEsol, and corrected for its size", "program": "VASP 6.6.1, with our DFT code for the band gap and the permittivities, and pydefect 0.10.1 for the correction"}, "notes": ["Charges from +1 to −1 were calculated, in a supercell of 48 atoms whose images lie 11.0 Å apart. There, at one mean-value k-point, away from Γ, VASP relaxed ten defect structures with PBEsol, and then, with r²SCAN, the best at each charge that the defect held. A relaxation stops, often at its first step in the second functional, once it is predicted to gain under 4 meV more in the first or 8 meV in the second, and that gain is counted. One that runs out of steps may have up to 50 meV left. The size correction (after Kumagai and Oba) uses a static permittivity of 12.7 to 14.9 by axis.", "Only the nearest neighbours are listed, so longer bonds may be left out."], "caution": "Some of these results are doubtful; see the notes after them.", "structure": {"cell": {"a": 7.75, "c": 4.481}, "sites": [["Cd", "4a", 0, 0, 0], ["P", "8f", 0.4234, 0.25, 0.125]], "relaxed_in": "r²SCAN", "starting_structure": "a calculated one from the Alexandria database"}, "values": {"host_band_gap_eV": 1.37, "stable_charges": [1, 0, -1], "transition_levels": [{"charges": "+1/0", "above_valence_band_eV": 0.16, "below_conduction_band_eV": 1.21}, {"charges": "0/-1", "above_valence_band_eV": 0.35, "below_conduction_band_eV": 1.02}]}, "ground_state": {"method": "r²SCAN", "program": "our DFT code", "energy_above_hull_meV_per_atom": 20, "magnetic_order": "none"}, "notes_on_the_results": {"notes": ["VASP then ran HSE06 on three of the defect's structures and on the perfect cell, with the atoms held. Those are the states that were stable in r²SCAN or might become so, and the hybrid hasn't tested any other charge. The valence-band top is the perfect cell's highest level, moved by r²SCAN's step from its k-point to the true top, and the gap of 1.4 eV is HSE06's by our DFT code.", "As the Fermi level rises through the gap, the defect's charge goes from +1 to 0, then −1. (+1/0) lies 0.16 eV above the valence-band top and 1.21 eV below the conduction-band bottom. (0/−1) lies 0.35 eV above the valence-band top and 1.02 eV below the conduction-band bottom.", "Counting from the valence-band top, the study from r²SCAN's energies, in the same gap, has (+1/−1) at 0.23 eV.", "At a charge of −1, it has 2 P at 2.37 Å and 2 Cd at 2.59 Å, where P had 2 P at 2.21 Å and 2 Cd at 2.63 Å. At a charge of 0, with one unpaired electron and 35% of the atoms' spin on one Ge, it has 2 P at 2.36 Å and 2 Cd at 2.68 Å, where P had 2 P at 2.21 Å and 2 Cd at 2.63 Å. At a charge of +1, it has 2 P at 2.31 Å and 1 Cd at 2.61 Å, where P had 2 P at 2.21 Å and 2 Cd at 2.63 Å (of which 1 Cd is now 3.47 Å away), and lies 0.4 Å off the site.", "The charge 0 is stable by only 0.09 eV, which is within this method's error, so it may not be stable at all.", "The remaining notes are on the crystal's structure and ground state.", "The crystal lies 20 meV per atom above another structure of this formula, one from the Materials Project in space group P4_12_12.", "At its size, the gap in r²SCAN is typically 20 to 40% too narrow, by our tests, and can be under half the real one."], "on_the_method": {"known_error": "Only two deep acceptors' levels were checked, which were 0.06 and 0.13 eV deeper than measured."}}, "run_times": {"this_property": ["Our DFT code, r²SCAN single point (6 atoms, 81 k-points): 5 s on 4 vCPUs (AMD EPYC).", "Our DFT code, HSE06 single point with band energies (6 atoms, 6×6×6 k-mesh, bands at 1 k-point): 45 s on 16 vCPUs (AMD EPYC).", "Our DFT code, r²SCAN single point with band energies (6 atoms, 192 k-points, bands at 4 k-points): 8 s on 4 vCPUs (AMD EPYC).", "Our DFT code, r²SCAN DFPT Γ-point phonons, permittivity and Born charges with their ground state (6 atoms, 108 k-points, 9×9×9 k-mesh for the density and further k-points of its own for the field's response): 92 s on 4 vCPUs (AMD EPYC).", "pydefect, finite-size charge corrections, 11 runs: 2 to 3 s each on 4 vCPUs (AMD EPYC), summing to 30 s.", "Its runs, timed or not, include those on the perfect crystal, and the semilocal search for the defect's structures."]}}